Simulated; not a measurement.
{"formula": "Ca2Ag3TaO6", "space_group": "C2/m", "property": "Seebeck coefficient against doping and temperature", "of": {"carriers": "electrons"}, "method": {"name": "Boltzmann equation at a constant relaxation time, on r²SCAN's bands with spin–orbit coupling", "program": "The DFT code and BoltzTraP2 26.3.1", "known_error": "In our only tests with gaps over 1 eV in r²SCAN, on three oxides and TiCoSb, whose gaps reach 2.2 eV, it fell short of all 14 measured coefficients, typically by a third."}, "notes": ["BoltzTraP2 interpolated the bands from 531 k-points that symmetry leaves distinct, and misses further points near the edges by about 1 meV.", "Each mass is that of one parabolic band with as many electrons and the same conductivity or Seebeck coefficient.", "The values without an axis are for grains of all orientations side by side. In so low a symmetry the axes are the conductivity's principal ones, which are found anew at each doping and temperature.", "While one sign of carrier conducts, the coefficient depends on how the relaxation time changes with energy, and not on its length. The second set of values has scattering in proportion to the density of states, which in doped crystals missed measurements by more, nearly always falling short, and sometimes had the wrong sign.", "Doping only moves the Fermi level in the static crystal's bands, which is crude at 10²¹ per cm³. Phonon drag and polarons are left out, and whether the crystal can be so doped or so heated isn't calculated.", "The remaining notes are on the crystal's structure and ground state.", "r²SCAN puts Cu's and Ag's filled d levels too high, so such a compound's gap is typically 0.8 to 1.5 eV too narrow, and can close."], "caution": "Some of these results are doubtful; see the notes after them.", "structure": {"cell": {"a": 5.827, "b": 10.102, "c": 6.546, "beta": 107.6}, "sites": [["Ag", "2a", 0, 0, 0], ["Ag", "4g", 0, 0.3477, 0], ["Ca", "4h", 0, 0.1667, 0.5], ["Ta", "2d", 0, 0.5, 0.5], ["O", "4i", 0.1522, 0, 0.3289], ["O", "8j", 0.0871, 0.3547, 0.3299]], "relaxed_in": "r²SCAN", "starting_structure": "a guess, made by putting other elements into another crystal's structure, and relaxing or resizing it with learned potentials"}, "values": {"net_doping_per_cm3": [1e+18, 1e+19, 1e+20, 1e+21], "seebeck_coefficient_microvolt_per_K": {"300 K": [-442, -249, -91, -24], "600 K": [-535, -339, -158, -54], "900 K": [-593, -396, -208, -84]}, "seebeck_coefficient_with_scattering_by_density_of_states_microvolt_per_K": {"300 K": [-390, -200, -57, 6], "600 K": [-480, -284, -108, 7], "900 K": [-531, -334, -147, -4]}, "seebeck_coefficient_by_axis_microvolt_per_K": {"best conducting": {"300 K": [-443, -250, -92, -26], "600 K": [-537, -340, -159, -57], "900 K": [-596, -398, -211, -86]}, "second": {"300 K": [-440, -247, -88, -20], "600 K": [-530, -334, -152, -48], "900 K": [-586, -389, -201, -79]}, "third": {"300 K": [-442, -248, -90, -20], "600 K": [-533, -337, -156, -50], "900 K": [-590, -393, -205, -82]}}, "conductivity_over_relaxation_time_1e18_per_ohm_m_s": {"300 K": [0.052, 0.51, 4.9, 34], "600 K": [0.048, 0.48, 4.6, 33], "900 K": [0.045, 0.45, 4.3, 31]}, "conductivity_over_relaxation_time_by_axis_1e18_per_ohm_m_s": {"best conducting": {"300 K": [0.1, 1.0, 9.9, 73], "600 K": [0.099, 0.99, 9.5, 71], "900 K": [0.092, 0.92, 8.9, 67]}, "second": {"300 K": [0.027, 0.26, 2.4, 15], "600 K": [0.024, 0.24, 2.3, 14], "900 K": [0.022, 0.22, 2.1, 14]}, "third": {"300 K": [0.024, 0.24, 2.2, 14], "600 K": [0.022, 0.22, 2.1, 14], "900 K": [0.02, 0.2, 1.9, 13]}}, "fermi_level_above_the_conduction_band_bottom_eV": {"300 K": [-0.07, 0.0, 0.11, 0.43], "600 K": [-0.19, -0.07, 0.08, 0.41], "900 K": [-0.34, -0.16, 0.04, 0.38]}, "conductivity_mass_in_electron_masses": {"300 K": [0.55, 0.55, 0.58, 0.83], "600 K": [0.58, 0.58, 0.61, 0.85], "900 K": [0.63, 0.63, 0.66, 0.9]}, "seebeck_mass_in_electron_masses": {"300 K": [0.67, 0.67, 0.69, 0.8], "600 K": [0.69, 0.69, 0.71, 0.92], "900 K": [0.72, 0.72, 0.74, 0.98]}, "highest_power_factor_over_relaxation_time_1e10_W_per_m_K2_s": {"300 K": 4.3, "600 K": 12, "900 K": 22}, "doping_at_that_power_factor_per_cm3": {"300 K": 5e+19, "600 K": 1e+20, "900 K": 1e+21}, "seebeck_coefficient_at_that_power_factor_microvolt_per_K": {"300 K": -130, "600 K": -135, "900 K": -84}, "with_a_coefficient_of_at_least_100_microvolt_per_K": {"highest_power_factor_over_relaxation_time_1e10_W_per_m_K2_s": {"900 K": 22}, "doping_at_that_power_factor_per_cm3": {"900 K": 4e+20}, "seebeck_coefficient_at_that_power_factor_microvolt_per_K": {"900 K": -121}}, "gap_of_these_bands_eV": 2.23}, "ground_state": {"method": "r²SCAN", "program": "dft", "energy_above_hull_meV_per_atom": 0, "magnetic_order": "none"}, "notes_on_the_results": {"notes": ["The bands have a gap of 2.23 eV, against a gap of 2.25 eV without spin–orbit coupling.", "Within 0.3 eV of their bottom, the conduction bands have minima at Γ (one valley).", "The highest power factor is sought among the dopings of 10¹⁷ to 10²¹ per cm³ that give the coefficient the carriers' own sign, and leave the Fermi level within 0.5 eV of the gap. At 900 K it is still rising at one of those limits. At 900 K its coefficient is under 100 μV/K in size, so the carriers' own conduction of heat would leave a poor thermoelectric."]}, "run_times": {"this_property": ["r²SCAN+SOC single point with band energies, 3 runs (12 atoms, 60 k-points): from 22 s (bands at 72 k-points) to 58 s (bands at 298 k-points) on 16 vCPUs (AMD EPYC), summing to 2.0 min.", "BoltzTraP2, band interpolation and Boltzmann transport (12 atoms, 10 bands, 531 irreducible k-points): 7 s on 4 vCPUs (AMD EPYC).", "BoltzTraP2, band interpolation and search for valleys (12 atoms, 10 bands, 531 irreducible k-points): 5 s on 4 vCPUs (AMD EPYC).", "Together these used 34 vCPU-minutes."]}}